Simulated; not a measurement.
{"formula": "Y2IrO6", "space_group": "P4_2/mnm", "property": "refractive index and optical absorption", "method": {"name": "r²SCAN by independent particles, moved to HSE06's gap, without excitons, local fields, phonons or spin–orbit coupling", "program": "dft", "known_error": "We have no test on magnets, and in our tests on 54 other crystals with direct gaps over 1.2 eV, it missed the refractive index measured below the gap by 3% on average."}, "notes": ["Spin–orbit coupling, which is left out, may change the gap and this spectrum.", "The onsets share the error of HSE06's gap. In our one test on a magnet of a 4d or 5d metal HSE06's gap was about 2 eV wider than the measured one, and in 44 magnetic insulators of 3d metals it missed by 0.7 eV on average.", "The remaining notes are on the crystal's structure and ground state.", "With spin–orbit coupling a gap in r²SCAN is usually too narrow, so it needn't be nearer the real one than the gap without.", "The magnetic orders were compared without spin–orbit coupling, which is strong on Ir, and can change which is lowest.", "r²SCAN can choose the wrong magnetic order, or give one to a crystal that really has none."], "caution": "Some of these results are doubtful; see the notes after them.", "structure": {"cell": {"a": 4.944, "c": 9.927}, "sites": [["Y", "4e", 0, 0, 0.3318], ["Ir", "2a", 0, 0, 0], ["O", "4f", 0.2755, 0.2755, 0], ["O", "8j", 0.3155, 0.3155, 0.3552]], "relaxed_in": "r²SCAN", "starting_structure": "a calculated one from the Alexandria database"}, "values": {"refractive_index_at_long_wavelengths": 2.48, "electronic_permittivity": 6.13, "refractive_index_at_589_nm": 2.91, "refractive_index_at_589_nm_by_polarisation": {"across c": 2.97, "along c": 2.8}, "birefringence_at_long_wavelengths": 0.093, "birefringence_at_589_nm": 0.226, "abbe_number": null, "onset_of_direct_absorption_at_1_per_μm_eV": 1.89, "onset_above_band_gap_eV": 0.11, "onset_of_direct_absorption_at_10_per_μm_eV": 2.32, "direct_absorption_at_589_nm_per_μm": 9.0, "efficiency_of_an_ideal_solar_cell_0.5_μm_thick_by_direct_absorption_percent": 23.7}, "ground_state": {"method": "r²SCAN", "program": "dft", "energy_above_hull_meV_per_atom": 74, "magnetic_order": "antiferromagnetic"}, "notes_on_the_results": {"notes": ["Every transition is moved up by 1.19 eV, which makes the least direct gap 1.84 eV, as in HSE06. The band gap in HSE06 is 1.78 eV, and without phonons nothing is absorbed between the two.", "The transition across r²SCAN's least direct gap is weak: its Kane energy 2|p|²/m is 0.04 eV, as a mean over polarisations (0.06 across c and 0.00 along c). No transition at that point up to 3.0 eV higher has a mean Kane energy of 1 eV.", "Some polarisation reaches 1 per μm at 1.85 eV, and at 2.07 eV all of them do, a spread of 0.23 eV. By axis, it is first reached at 1.87 eV across c and 2.07 eV along c.", "Up to 9 eV, the mean ε₂, smoothed, has peaks of 7.4 at 2.5 eV, 8.5 at 3.8 eV, 1.3 at 6.1 eV and 5.4 at 7.9 eV.", "Light of 589 nm lies above the direct gap, so the index there is the real part of a complex one, which we haven't tested and which can change fast with the wavelength. The mean index doesn't rise from 656 nm to 486, where it is 3.01 and 2.29, so it has no Abbe number.", "Sunlight (AM1.5G) offers 20.3 mA/cm² above the band gap of 1.78 eV, of which a film 500 nm thick on a mirror, with no reflection at its front, absorbs 17.5 by direct transitions. With only the radiative loss of a perfect absorber with that gap, a film's efficiency would be 23.7%. That is as uncertain as the absorption near the edge.", "The shift exceeds the gap that it corrects, so the strength of the absorption near the edge is uncertain. Where that absorption is strong, the index is uncertain too, even at long wavelengths. In a magnet one shift for all transitions is crude, and those within an ion's own shell, which colour many such crystals, are missing. If p, d or f levels of Ir form a band edge, spin–orbit coupling mixes them, which can brighten a weak or forbidden transition, though not one that parity forbids, and can shrink the spread between polarisations.", "The order of its spins splits polarisations that the given structure makes alike, so the spread of the onsets is unsure, and the birefringence may owe something to that order.", "The remaining notes are on the crystal's structure and ground state.", "Another structure of this formula, one from Alexandria in space group P2_1/c, lies 36 meV per atom below the crystal.", "The ground state's band edges weren't searched for again with spin–orbit coupling, so its gap with that may be too wide.", "Without a U, the gap in r²SCAN of a compound with moments on an open d shell can be several times too narrow."]}, "run_times": {"this_property": ["HSE06 single point with band energies (36 atoms, 3×3×3 k-mesh, bands at 9 k-points, spin-polarised): 68 s on 32 vCPUs (AMD EPYC).", "r²SCAN single point with independent-particle optics, 2 runs (36 atoms, 90 k-points, spin-polarised): 52 s (1 k-point for the optics, 106 empty bands) and 50 min (165 empty bands) on 16 vCPUs (AMD EPYC).", "Together these used 14 vCPU-hours."]}}